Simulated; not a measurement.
{"formula": "Mg3In2S6", "space_group": "R3", "property": "Bader charges", "method": {"name": "r²SCAN+rVV10, with Bader's analysis of the density", "program": "our DFT code", "known_error": "In our tests on over 100 crystals, our DFT code's and VASP's mean charges of an element differed by 0.01 e in the median, and by about 0.3 e at most, in perchlorates, where our DFT code's match a calculation with all the electrons."}, "notes": ["Sites are numbered by element in the order of the structure's list, and are given only where an element's atoms differ by 0.05 e or more.", "A Bader charge is not an oxidation state: in a salt it's usually smaller, and in an alloy it also counts how the atoms share the space.", "Our own script averages the atoms' charges, and gives any maximum of the density on a bond between two like atoms of a non-metal or metalloid to those atoms.", "The remaining notes are on the crystal's structure and ground state.", "The gap in r²SCAN+rVV10 is typically 20 to 30% too narrow, by our tests."], "structure": {"cell": {"a": 6.942, "c": 19.256}, "sites": [["Mg", "9b", 0.0017, 0.321, 0], ["In", "3a", 0, 0, 0.1631], ["In", "3a", 0, 0, 0.5002], ["S", "3a", 0, 0, 0.294], ["S", "3a", 0, 0, 0.6294], ["S", "3a", 0, 0, 0.9594], ["S", "9b", 0.0149, 0.3456, 0.4613]], "relaxed_in": "r²SCAN+rVV10", "starting_structure": "a calculated one, made by putting other elements into a structure from the Materials Project or the Crystallography Open Database and relaxing it with the learned potential PET-OMat"}, "values": {"mean_charges_e": {"Mg": 1.67, "In": 1.36, "S": -1.29}, "charges_of_unlike_sites_e": {"S1": -1.46, "S2": -1.42, "S3": -1.62, "S4": -1.08}, "mean_basin_volumes_Å3": {"Mg": 6.3, "In": 18.7, "S": 35.3}}, "ground_state": {"method": "r²SCAN+rVV10", "program": "our DFT code", "energy_above_hull_meV_per_atom": 78, "magnetic_order": "none"}, "run_times": {"this_property": ["Our DFT code, r²SCAN+rVV10 single point with Bader charges (11 atoms, 162 k-points): 34 s on 4 vCPUs (AMD EPYC)."]}}